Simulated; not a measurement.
{"material": "amorphous La₆₇Hf₂₅Ta₈ oxide", "nominal_atomic_percent": {"Hf": 9.24, "La": 24.77, "O": 63.03, "Ta": 2.96}, "how_its_cells_were_made": "The learned potential PET-MAD-S 1.6 cooled 6 melts of about 101 atoms (starting temperature 3900 to 4500 K) at 86 to 99 K/ps, with its pressure corrected to DFT's, to 45% of their starting temperature, and then to 300 K in a few ps. VASP, in r²SCAN+rVV10 without spin, then relaxed each glass's atoms and volume at 0 K. Springs kept the hot anions from pairing. So fast a quench leaves more disorder than a real glass has, and the composition may really crystallise or unmix.", "cell": "Number 4 of 6. One cell's values scatter about the glass's.", "atoms_in_the_cell": {"Hf": 9, "La": 25, "O": 63, "Ta": 3}, "structure": {"method": "A learned potential's quench, last relaxed in r²SCAN+rVV10 by our DFT code.", "cubic_cell_side_angstrom": 11.569, "positions_angstrom": {"Hf": [[1.54, 1.0, 0.15], [0.16, 6.6, 1.2], [4.21, 6.86, 0.77], [2.26, 9.76, 5.62], [10.35, 0.27, 2.7], [7.76, 0.52, 6.1], [7.78, 11.07, 9.36], [9.37, 2.89, 4.43], [6.53, 4.36, 10.05]], "La": [[2.41, 4.49, 10.04], [0.25, 4.43, 6.58], [4.84, 10.3, 7.74], [6.4, 7.72, 9.57], [7.9, 1.4, 0.68], [7.91, 8.78, 1.3], [9.83, 6.67, 4.11], [4.54, 2.8, 0.9], [10.74, 10.22, 10.73], [6.16, 8.31, 4.64], [8.04, 5.2, 1.41], [8.06, 5.15, 7.04], [11.08, 0.25, 6.07], [8.98, 8.84, 7.05], [1.89, 2.44, 3.91], [4.89, 10.44, 0.51], [2.37, 8.66, 10.04], [5.41, 2.51, 7.59], [5.06, 0.23, 3.74], [5.57, 4.17, 4.05], [1.47, 9.72, 2.01], [2.43, 6.59, 3.81], [10.02, 6.47, 9.92], [4.19, 6.13, 7.0], [9.93, 2.44, 9.11]], "O": [[5.89, 7.98, 0.41], [5.85, 0.99, 1.66], [0.28, 11.11, 3.79], [9.92, 2.19, 2.26], [8.73, 2.43, 6.29], [1.86, 0.25, 6.05], [5.05, 5.26, 1.71], [7.82, 3.79, 3.42], [0.46, 8.29, 0.11], [4.65, 6.36, 4.65], [11.34, 2.48, 4.94], [2.36, 9.31, 7.71], [10.22, 4.63, 8.4], [8.52, 7.05, 8.39], [9.36, 3.48, 11.53], [5.87, 4.38, 6.27], [9.23, 0.55, 10.35], [0.25, 4.97, 11.38], [1.48, 10.93, 10.53], [1.55, 6.53, 8.48], [3.83, 6.47, 10.48], [7.82, 7.14, 2.91], [11.19, 8.54, 8.82], [7.42, 10.21, 5.54], [2.91, 0.15, 1.46], [9.21, 11.34, 7.61], [9.73, 7.0, 0.73], [0.02, 2.25, 10.9], [3.28, 8.71, 0.82], [2.24, 6.23, 1.41], [7.08, 9.53, 8.29], [2.26, 3.61, 7.93], [6.71, 3.42, 0.3], [11.54, 11.46, 1.08], [0.15, 9.48, 6.2], [0.33, 1.81, 7.7], [9.78, 4.7, 5.25], [5.94, 9.8, 2.69], [3.4, 2.36, 5.98], [11.03, 6.83, 6.41], [4.51, 9.45, 9.87], [6.65, 0.55, 7.87], [10.67, 4.9, 2.17], [9.22, 0.68, 4.45], [1.76, 4.61, 4.78], [4.71, 3.62, 9.83], [0.98, 2.5, 1.73], [4.09, 2.57, 3.19], [6.03, 5.67, 8.55], [7.65, 5.9, 10.78], [4.19, 10.35, 5.5], [6.21, 1.48, 5.28], [3.6, 0.93, 8.37], [0.23, 7.5, 2.98], [5.23, 8.0, 7.03], [2.74, 2.44, 11.11], [2.61, 9.04, 3.81], [8.98, 10.83, 1.74], [8.12, 7.22, 5.63], [6.53, 0.03, 10.76], [7.56, 3.27, 8.82], [2.15, 7.57, 5.95], [8.53, 9.39, 10.48]], "Ta": [[11.05, 3.44, 0.86], [0.74, 7.88, 7.33], [2.3, 1.7, 7.34]]}}, "density": {"method": "The volume that VASP's r²SCAN+rVV10 gave after the learned potential's quench.", "known_error": "It was 4% from the measured density (root mean square) in 45 oxide glasses and dense films.", "g_per_cm3": 7.11}, "thermal_conductivity": {"method": "Calculated by the harmonic theory of Allen and Feldman, in r²SCAN+rVV10 without spin, by our plane-wave PAW DFT code. That relaxed the cell's atoms again at its volume, to 0.003 eV/Å, and found its force constants by perturbation theory, at 500 eV and Γ. They were interpolated to 4×4×4 wavevectors, with the long-ranged forces of the Born charges. A mode's diffusivity sums its couplings to the others by the heat flux, and we gave that sum's delta function a Gaussian's standard deviation of 0.85 meV, which is four spacings of the lower half of the modes. The modes have Bose–Einstein statistics, and the structure is frozen at every temperature. Anharmonicity, the long free paths of sound waves, any electrons' heat and a film's interfaces are left out.", "known_error": "It usually reads low, and it failed its check on films. For about 55 bulk oxide glasses at room temperature, it gave a median 0.8 of the measured value, and 0.65 to 1.1 for eight in ten. About a quarter of those were measured as diffusivities, which we multiplied by our own heat capacities. For 19 oxide and nitride films the median was 0.8 too, but that range was 0.5 to 1.6, and it predicted the changes between one laboratory's films no better than assuming none. In–Zn and In–Ga–Zn oxides read 0.45 to 0.75, and no oxide of Hf or Zr could be checked. Other temperatures are nearly unchecked, and the cold values can be much lower still, as Si₃N₄'s was at 100 K.", "at_300_k_w_per_m_k": 0.75, "along_x_y_and_z_at_300_k_w_per_m_k": [0.757, 0.731, 0.761], "by_temperature_w_per_m_k": {"100 K": 0.427, "150 K": 0.56, "200 K": 0.65, "250 K": 0.709, "300 K": 0.75, "400 K": 0.797, "500 K": 0.823, "600 K": 0.838}}, "dielectric_response": {"method": "Perturbation theory in r²SCAN+rVV10 by our DFT code, on a shifted 2×2×2 mesh, with the ions' part from the harmonic modes at Γ. One soft mode can dominate that part in a cell.", "known_error": "These weren't themselves checked against measurements. In 356 oxide cells both constants were a median 2% above those of a method in VASP, whose static constant erred by about 25% against measured oxides. That one was 1.6 to 1.8 times too high for five of nine films with much La or Zr, and only 0.4 to 0.6 of the four highest measured constants, those of Nb₂O₅, SrTa₂O₆, LaLuO₃ and a bismuth borate.", "electronic_dielectric_constant": 4.26, "static_dielectric_constant": 26.7, "mean_born_charges_e": {"Hf": 4.69, "La": 4.17, "O": -2.59, "Ta": 5.49}}, "run_times": ["r²SCAN+rVV10 relaxation, perturbation theory with a field and Allen–Feldman sums in our DFT code (100 atoms): 798 s on 16 vCPUs (AMD EPYC)."]}